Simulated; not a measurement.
{"formula": "BaCuIrO6", "space_group": "C2", "property": "orbital make-up of the electronic states", "method": {"name": "r²SCAN, with Löwdin's projections of the states", "program": "our DFT code", "known_error": "In our tests on 61 crystals, our DFT code and VASP agreed within 0.05 eV on a centre and 1 point on a share nine times in ten, but another choice of orbitals often changes a share by 10 to 60% of itself, and typically moves a centre by 0.1 eV, or by 0.3 for an early metal's d and 0.7 for a metal's p."}, "notes": ["Our DFT code projects the states on free atoms' orbitals, made orthogonal by Löwdin's method, and our own script averages over energy, so counts and shares are approximate.", "A shell's centre is the mean energy of the middle 80% of its filled states, over all its element's atoms, and its marks are the means around their 10% and 90% points. Its count includes its share of the bonds, so a formally empty shell has one too.", "What a shell has below the lowest energy that is counted, as in the 2s bands of N, O and F, is left out, so its count can be short.", "Energies are from the valence-band top, and states are counted down to −12 eV, or −17 for Ba 5p. A shell may have gaps between its marks, so its centre is a mean and needn't be a level. Weight in a distant band can pull a mark far out, and the centre too.", "The shares of the highest filled and the lowest empty state are means over any states that are degenerate with them. Those within 0.3 eV can differ, since a flatter band nearby can outweigh that state.", "The rest of the states lies in shells that aren't named, such as most elements' outer s, or in no orbital, as between the atoms. Most metals' empty p shells aren't projected on, so their neighbours' counts and shares take in part of that weight.", "The empty d shell of Ba is projected on for the shares, and not for the counts.", "The d shell of Ba is wide enough to take in part of the neighbours' states, so its weight in the filled states can be too high.", "These states are calculated without spin–orbit coupling, which would split Ba 5p and Ir 5d.", "The remaining notes are on the crystal's structure and ground state.", "r²SCAN binds monovalent Cu in oxides too weakly against divalent Cu and the metal, by about 0.1 eV for each Cu atom in our test against measurement. So it makes Cu₂O unstable against CuO and Cu, though the real one is stable.", "The magnetic orders were compared without spin–orbit coupling, which is strong on Ir, and can change which is lowest.", "r²SCAN can choose the wrong magnetic order, or give one to a crystal that really has none."], "caution": "The crystal's structure or ground state is in some doubt; see the notes after the results.", "structure": {"cell": {"a": 5.481, "b": 8.625, "c": 5.624, "beta": 94.76}, "sites": [["Ba", "2a", 0, 0, 0], ["Cu", "2b", 0, 0.7003, 0.5], ["Ir", "2b", 0, 0.358, 0.5], ["O", "4c", 0.1158, 0.5404, 0.6852], ["O", "4c", 0.1589, 0.2459, 0.7319], ["O", "4c", 0.1979, 0.8469, 0.661]], "relaxed_in": "r²SCAN", "starting_structure": "a calculated one from the Alexandria database"}, "values": {"filled_shells": {"Ba 5p": {"electrons_per_atom": 5.9, "centre_eV": -10.91, "lower_mark_eV": -11.0, "upper_mark_eV": -9.7}, "Cu 3d": {"electrons_per_atom": 9.0, "centre_eV": -3.06, "lower_mark_eV": -5.4, "upper_mark_eV": -0.9}, "Ir 5d": {"electrons_per_atom": 5.8, "centre_eV": -5.69, "lower_mark_eV": -7.0, "upper_mark_eV": -1.1}, "O 2p": {"electrons_per_atom": 4.9, "centre_eV": -3.14, "lower_mark_eV": -6.5, "upper_mark_eV": -0.7}}, "shares_within_0.3_eV_of_the_valence_band_top_percent": {"O 2p": 60, "Ir 5d": 27, "Cu 3d": 8, "Ba 5d": 2, "the rest": 3}, "shares_within_0.3_eV_of_the_conduction_band_bottom_percent": {"O 2p": 54, "Ir 5d": 34, "Cu 3d": 6, "Ba 5d": 2, "the rest": 4}, "shares_of_the_highest_filled_state_percent": {"O 2p": 61, "Ir 5d": 25, "Cu 3d": 10, "Ba 5d": 1, "the rest": 2}, "shares_of_the_lowest_empty_state_percent": {"O 2p": 50, "Ir 5d": 39, "Cu 3d": 4, "Ba 5d": 3, "the rest": 3}}, "ground_state": {"method": "r²SCAN", "program": "our DFT code", "energy_above_hull_meV_per_atom": 76, "magnetic_order": "antiferromagnetic"}, "notes_on_the_results": {"notes": ["The highest energy at which Ba 5p holds most of the states is −10.74 eV, and the next band begins 3.55 eV above that.", "The remaining notes are on the crystal's structure and ground state.", "Without a U, the gap in r²SCAN of a compound with moments on an open d shell can be several times too narrow."]}, "run_times": {"this_property": ["Our DFT code, r²SCAN single point with density of states, 2 runs (18 atoms, 140 k-points, 768-point k-mesh for the density of states, spin-polarised): 2.4 to 2.7 min each on 16 vCPUs (AMD EPYC).", "Of these, the runs added for the analysis of the shells (methods run: r²SCAN) used 43 vCPU-minutes.", "Of these, the runs added for the analysis of the band edges (methods run: r²SCAN) used 39 vCPU-minutes.", "A calculation may also rest on runs that weren't added for it."]}}